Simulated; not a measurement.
{"formula": "YCo3O6", "space_group": "C2/m", "property": "self-trapping of a carrier as a small polaron", "of": {"carrier": "hole"}, "method": {"name": "r²SCAN supercell at one k-point, searched from several distortions in PBEsol, with the carrier's self-interaction avoided by taking its energy from an orbital of the distorted, neutral cell and its forces from a run with a twentieth of it, and corrected for the cell's size", "program": "VASP 6.6.1, with our DFT code for the permittivities, and pydefect 0.10.1 for the correction", "known_error": "In 34 cases in oxides and halides, of which only three were free holes, it agreed with measurement on whether a carrier traps itself."}, "notes": ["The remaining notes are on the crystal's structure and ground state.", "The gap in r²SCAN is typically 20 to 30% too narrow, by our tests."], "values": {"trapping_energy_eV": null}, "structure": {"cell": {"a": 4.881, "b": 8.448, "c": 5.452, "beta": 107.28}, "sites": [["Y", "2a", 0, 0, 0], ["Co", "2d", 0, 0.5, 0.5], ["Co", "4h", 0, 0.1682, 0.5], ["O", "4i", 0.2277, 0, 0.6907], ["O", "8j", 0.2319, 0.3345, 0.6928]], "relaxed_in": "r²SCAN", "starting_structure": "a guess, made by putting other elements into another crystal's structure, and relaxing or resizing it with learned potentials"}, "ground_state": {"method": "r²SCAN", "program": "our DFT code", "energy_above_hull_meV_per_atom": 5, "magnetic_order": "none"}, "notes_on_the_results": {"notes": ["The supercell has 80 atoms, and its images lie 9.8 Å apart. In that cell, at one mean-value k-point, away from Γ, VASP relaxed seven starting distortions with PBEsol, and then with r²SCAN the two lowest that stayed localised. In r²SCAN, at that k-point, the undistorted cell's highest filled orbital is 76% on Co and 23% on O, counting only what lies within spheres about the atoms. The hole's level is the energy of the highest filled orbital of the distorted, neutral cell.", "In the lowest state whose relaxation finished in r²SCAN, the hole gains 0.11 eV over a free one at the valence-band top, and its level lies 0.43 eV above that edge. In this small cell the hole is on the verge of spreading out, so these numbers are for the lowest-energy structure in which it stayed localised. The true polaron may be a little wider, with a slightly different energy, and its level's depth is less certain than usual. These numbers, and the structure below, are only for information and may be wrong.", "19% of its orbital is on one Co, with 39% in all on three more Co nearby. The first Co's 6 bonds to O, of 1.91 Å, shorten by between 0.01 and 0.03 Å.", "These energies already include pydefect's correction for the cell's small size, mostly for the ions' polarisation beyond it. It lowers the hole's energy by 0.16 eV and deepens its level by 0.30 eV, but those parts depend on the supercell. The correction uses a high-frequency permittivity of 4.5 to 6.8 by axis, and a static permittivity of 11.2 to 11.6 by axis."]}, "run_times": {"this_property": ["Our DFT code, r²SCAN single point (10 atoms, 100 k-points): 6 s on 4 vCPUs (Intel Xeon).", "Our DFT code, r²SCAN DFPT Γ-point phonons, permittivity and Born charges with their ground state (10 atoms, 180 k-points, further k-points of its own for the field's response): 33 s on 16 vCPUs (Intel Xeon).", "pydefect, finite-size charge corrections, 9 runs: 2 to 3 s each on 4 vCPUs (AMD EPYC), summing to 20 s."]}}